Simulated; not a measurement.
{"formula": "Au5AlSn4", "space_group": "P-1", "property": "Bader charges", "method": {"name": "r²SCAN, with Bader's analysis of the density", "program": "our DFT code", "known_error": "In our tests on over 100 crystals, our DFT code's and VASP's mean charges of an element differed by 0.01 e in the median, and by about 0.3 e at most, in perchlorates, where our DFT code's match a calculation with all the electrons."}, "notes": ["Sites are numbered by element in the order of the structure's list, and are given only where an element's atoms differ by 0.05 e or more.", "A Bader charge is not an oxidation state: in a salt it's usually smaller, and in an alloy it also counts how the atoms share the space.", "Our own script averages the atoms' charges, and gives any maximum of the density on a bond between two like atoms of a non-metal or metalloid to those atoms.", "Electrons between the atoms, as in an electride, count as an atom's unless the density has a maximum there.", "The values leave out spin–orbit coupling."], "caution": "The crystal's structure or ground state is in some doubt; see the notes after the results.", "structure": {"cell": {"a": 5.55, "b": 6.196, "c": 7.122, "alpha": 86.33, "beta": 113.71, "gamma": 105.35}, "sites": [["Au", "1a", 0, 0, 0], ["Au", "2i", 0.1767, 0.8557, 0.6093], ["Au", "2i", 0.393, 0.6566, 0.1958], ["Al", "1d", 0.5, 0, 0], ["Sn", "2i", 0.1308, 0.4259, 0.7979], ["Sn", "2i", 0.3488, 0.2313, 0.3715]], "relaxed_in": "r²SCAN", "starting_structure": "a calculated one from the Alexandria database"}, "values": {"mean_charges_e": {"Au": -0.94, "Al": 1.75, "Sn": 0.74}, "charges_of_unlike_sites_e": {"Au1": -0.95, "Au2": -0.84, "Au3": -1.04}, "mean_basin_volumes_Å3": {"Au": 25.1, "Al": 8.3, "Sn": 20.5}}, "ground_state": {"method": "r²SCAN", "program": "our DFT code", "energy_above_hull_meV_per_atom": 76, "magnetic_order": "none"}, "notes_on_the_results": {"notes": ["The remaining notes are on the crystal's structure and ground state.", "The crystal's relaxation moved far from the starting structure."]}, "run_times": {"this_property": ["Our DFT code, r²SCAN single point with Bader charges (10 atoms, 480 k-points): 29 s on 16 vCPUs (AMD EPYC)."]}}